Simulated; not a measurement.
{"material": "amorphous Ga₀.₅Hf₀.₅O₁.₅N₀.₁₇ on GaN", "family": "amorphous insulators on GaN and silicon carbide", "design": {"channel": "GaN", "host": "Hf", "guest": "Ga", "share": 0.5, "nitrogen": 0.1}, "what": "one cell of amorphous Ga₀.₅Hf₀.₅O₁.₅N₀.₁₇", "formula": "Ga21Hf21N7O63", "method": "Quenched from the melt with the learned potential PET-MAD, which also gave the vibrations, and relaxed with its cell in r²SCAN (our DFT code). The gap with vibrations is from one snapshot, so its difference from the gap at rest is noisy. A gap is at Γ. It passes over one filled level for every 20 anions, and up to as many empty ones that are spread over fewer than ten atoms. The optical permittivity is from r²SCAN in VASP.", "check_against_measurements": {"summary": "Barriers for holes were compared with 18 photoemission values from three groups, mostly of simple oxides on GaN. A change of insulator within one group's values was 0.63 eV off, against 1.03 eV for predicting no change, but among the metal oxides alone it was hardly better than predicting no change. Barriers for electrons failed the same check (1.6 eV off, no better than no change), and oxynitrides, the interface's own dipole and the other properties are unchecked.", "properties": {"barrier for holes": {"bar": "missed, with an error in a change of 0.63 eV, where 0.5 was allowed and predicting no change gives 1.03", "least_change_taken_as_resolved": "0.65 eV"}}, "failed": {"barrier for electrons": "an error in a change of 1.63 eV, against a bar of 0.50 and 1.60 for predicting no change"}}, "known_limit": "Against 12 measured cases on GaN and SiC, ten of this method's conduction edges were within about 0.8 eV, as often high as low. MgO's was about 3 eV too low, and that of an oxide of Al and Ti 1.5 eV too high. So a change in the barrier for electrons between insulators was no better than predicting none.", "caveats": ["By our own rule, a cell is partly crystallised if its cations' strongest Bragg peak is over half a perfect crystal's. Glassy ones have 0.15 to 0.4 of it, and some lie between.", "The hybrid's gaps of these glasses can miss those of real films by about 2 eV either way. Silica's is 9.9 eV against a measured 8.9 (Afanas'ev and Stesmans, 2000), and MgO's barriers on GaN are 2.3 eV for holes and 0.1 for electrons, against a measured 1.2 and 2.8 (Supardan and colleagues, 2019)."], "quench_ps": 14.1, "partly_crystallised": false, "density_g_cm3": 7.395, "optical_permittivity_zz": 4.086, "gap_ev": {"r2scan": 3.513, "hse06": 4.525, "dielectric_dependent_pbe0": 5.215, "dielectric_dependent_pbe0_with_vibrations": 5.016}, "cations": {"Ga": {"anions_around": 4.333, "median_bond_angstrom": 1.899}, "Hf": {"anions_around": 6.571, "median_bond_angstrom": 2.127}}, "largest_force_left_ev_angstrom": 0.049, "structure_from_learned_potential": {"lattice_angstrom": [[11.239, 0.0, 0.0], [0.0, 11.239, 0.0], [0.0, 0.0, 11.239]], "sites_fractional": [["Hf", 0.3642, 0.6954, 0.5716], ["Ga", 0.1883, 0.5105, 0.3749], ["O", 0.7615, 0.9443, 0.5804], ["Hf", 0.9642, 0.5789, 0.7054], ["N", 0.57, 0.8874, 0.7448], ["O", 0.9116, 0.2403, 0.649], ["Hf", 0.2731, 0.3054, 0.9359], ["Hf", 0.1809, 0.6156, 0.0896], ["Hf", 0.0591, 0.1305, 0.1481], ["O", 0.0435, 0.907, 0.7708], ["Ga", 0.7791, 0.6502, 0.4948], ["O", 0.4331, 0.1899, 0.8591], ["O", 0.0637, 0.6461, 0.85], ["O", 0.4115, 0.3046, 0.0631], ["O", 0.2456, 0.5102, 0.226], ["O", 0.019, 0.9938, 0.5374], ["O", 0.8608, 0.5236, 0.8455], ["O", 0.6267, 0.3699, 0.5105], ["O", 0.0996, 0.7258, 0.2369], ["Hf", 0.9093, 0.5968, 0.2434], ["O", 0.1854, 0.8816, 0.4002], ["O", 0.9814, 0.9749, 0.2541], ["O", 0.5931, 0.7155, 0.1722], ["Hf", 0.8225, 0.9211, 0.3281], ["O", 0.0152, 0.2182, 0.3167], ["Hf", 0.2261, 0.3386, 0.6463], ["N", 0.3511, 0.6977, 0.7702], ["O", 0.6439, 0.7174, 0.5616], ["O", 0.5506, 0.058, 0.4014], ["Hf", 0.4147, 0.4878, 0.1031], ["O", 0.0668, 0.4263, 0.6889], ["Ga", 0.0055, 0.2814, 0.7789], ["Hf", 0.6862, 0.4815, 0.9049], ["Ga", 0.2661, 0.9308, 0.0048], ["O", 0.4682, 0.2655, 0.3771], ["O", 0.1593, 0.2342, 0.0523], ["Ga", 0.7327, 0.7666, 0.0908], ["Hf", 0.9727, 0.1676, 0.4905], ["O", 0.4352, 0.5295, 0.6234], ["Ga", 0.6764, 0.9583, 0.8624], ["Ga", 0.9425, 0.9343, 0.8962], ["Hf", 0.6681, 0.1978, 0.4415], ["O", 0.0066, 0.0139, 0.0179], ["O", 0.832, 0.7363, 0.7258], ["O", 0.1651, 0.2408, 0.7969], ["O", 0.6651, 0.3225, 0.0107], ["Ga", 0.4072, 0.1438, 0.4651], ["O", 0.9151, 0.2744, 0.9051], ["N", 0.1963, 0.9833, 0.1463], ["Hf", 0.4559, 0.4311, 0.4731], ["Ga", 0.4703, 0.167, 0.7017], ["O", 0.6848, 0.2604, 0.2752], ["O", 0.8141, 0.0848, 0.404], ["O", 0.283, 0.0734, 0.3906], ["Ga", 0.8581, 0.2722, 0.2689], ["Ga", 0.9204, 0.6312, 0.9571], ["O", 0.5206, 0.1278, 0.1438], ["Ga", 0.5426, 0.2006, 0.9862], ["Hf", 0.5605, 0.7304, 0.3559], ["N", 0.5255, 0.4448, 0.2419], ["Ga", 0.4316, 0.5476, 0.7952], ["O", 0.7133, 0.9501, 0.1885], ["O", 0.1457, 0.1864, 0.5607], ["O", 0.8337, 0.2922, 0.4516], ["N", 0.7303, 0.6185, 0.338], ["O", 0.4553, 0.8246, 0.496], ["O", 0.2394, 0.8388, 0.6208], ["O", 0.4477, 0.6027, 0.4159], ["Hf", 0.1718, 0.779, 0.7859], ["O", 0.5003, 0.499, 0.9492], ["Hf", 0.0326, 0.8573, 0.1296], ["Ga", 0.5217, 0.2755, 0.2178], ["N", 0.8415, 0.5287, 0.5839], ["O", 0.8971, 0.7841, 0.4519], ["O", 0.8669, 0.7734, 0.2027], ["O", 0.0047, 0.5702, 0.0888], ["O", 0.2216, 0.6413, 0.4765], ["Ga", 0.5629, 0.9948, 0.2371], ["O", 0.1683, 0.784, 0.0039], ["Ga", 0.2893, 0.9448, 0.2797], ["Ga", 0.7947, 0.2147, 0.9888], ["O", 0.3854, 0.0478, 0.6063], ["Ga", 0.6822, 0.4729, 0.2761], ["N", 0.4413, 0.876, 0.2539], ["Ga", 0.4604, 0.7888, 0.1111], ["O", 0.6736, 0.1065, 0.9357], ["O", 0.8374, 0.4314, 0.2283], ["O", 0.6048, 0.6024, 0.7951], ["O", 0.9233, 0.7978, 0.9878], ["Hf", 0.5891, 0.9382, 0.5565], ["O", 0.6057, 0.1326, 0.6109], ["O", 0.687, 0.3696, 0.7688], ["Hf", 0.2071, 0.9988, 0.543], ["O", 0.4296, 0.888, 0.9876], ["O", 0.3975, 0.2752, 0.5953], ["O", 0.3608, 0.6615, 0.0941], ["O", 0.0269, 0.5639, 0.3767], ["Hf", 0.0811, 0.7436, 0.4368], ["O", 0.2492, 0.4728, 0.0014], ["O", 0.2641, 0.4068, 0.4738], ["Ga", 0.4249, 0.8451, 0.8224], ["O", 0.0432, 0.7238, 0.6212], ["O", 0.3198, 0.4108, 0.7853], ["Ga", 0.6646, 0.7353, 0.728], ["O", 0.6615, 0.868, 0.3945], ["O", 0.8277, 0.977, 0.7949], ["O", 0.8806, 0.188, 0.1282], ["Hf", 0.7756, 0.3722, 0.6182], ["O", 0.272, 0.9292, 0.8402], ["O", 0.7714, 0.605, 0.0424], ["Hf", 0.9071, 0.8783, 0.6441], ["O", 0.6736, 0.8269, 0.9558]]}, "structure_after_r2scan": {"lattice_angstrom": [[11.054, 0.096, 0.329], [0.096, 11.498, -0.051], [0.329, -0.051, 11.174]], "sites_fractional": [["Hf", 0.3878, 0.69, 0.5688], ["Ga", 0.1979, 0.5121, 0.3829], ["O", 0.7629, 0.9314, 0.5705], ["Hf", 0.9518, 0.5799, 0.7028], ["N", 0.5672, 0.8845, 0.7438], ["O", 0.9123, 0.2335, 0.6523], ["Hf", 0.2663, 0.3134, 0.9349], ["Hf", 0.1889, 0.6249, 0.0946], ["Hf", 0.0562, 0.1224, 0.1452], ["O", 0.0323, 0.8934, 0.7784], ["Ga", 0.7239, 0.5958, 0.5027], ["O", 0.4236, 0.1906, 0.8558], ["O", 0.0474, 0.6424, 0.8518], ["O", 0.3977, 0.3056, 0.0596], ["O", 0.2522, 0.511, 0.2281], ["O", 0.0265, 0.9987, 0.548], ["O", 0.8453, 0.5371, 0.8481], ["O", 0.6308, 0.3676, 0.5137], ["O", 0.1105, 0.7273, 0.2488], ["Hf", 0.9232, 0.6099, 0.2788], ["O", 0.2013, 0.8894, 0.3917], ["O", 0.9832, 0.9775, 0.2634], ["O", 0.6156, 0.7167, 0.1668], ["Hf", 0.8339, 0.9201, 0.365], ["O", 0.0198, 0.2168, 0.3077], ["Hf", 0.2246, 0.3379, 0.6421], ["N", 0.3478, 0.6918, 0.7622], ["O", 0.6081, 0.698, 0.5718], ["O", 0.5596, 0.0606, 0.3982], ["Hf", 0.4097, 0.4794, 0.1099], ["O", 0.0572, 0.4265, 0.6837], ["Ga", 0.9987, 0.2874, 0.7792], ["Hf", 0.6754, 0.4724, 0.9047], ["Ga", 0.2528, 0.9248, 0.9927], ["O", 0.4897, 0.2686, 0.3699], ["O", 0.1531, 0.2254, 0.0425], ["Ga", 0.7446, 0.8178, 0.1116], ["Hf", 0.9794, 0.1676, 0.4894], ["O", 0.4454, 0.52, 0.6168], ["Ga", 0.6577, 0.9593, 0.8663], ["Ga", 0.9261, 0.9197, 0.9059], ["Hf", 0.6768, 0.2008, 0.4382], ["O", 0.9962, 0.9951, 0.0241], ["O", 0.8233, 0.7331, 0.7144], ["O", 0.158, 0.2474, 0.7954], ["O", 0.6495, 0.3155, 0.0248], ["Ga", 0.411, 0.1526, 0.4541], ["O", 0.8792, 0.3042, 0.8909], ["N", 0.1947, 0.9795, 0.141], ["Hf", 0.4681, 0.4316, 0.4594], ["Ga", 0.4683, 0.1675, 0.697], ["O", 0.711, 0.2442, 0.2683], ["O", 0.8231, 0.0861, 0.4233], ["O", 0.2941, 0.0768, 0.3814], ["Ga", 0.8735, 0.2912, 0.2617], ["Ga", 0.9091, 0.6184, 0.9737], ["O", 0.525, 0.138, 0.1465], ["Ga", 0.5265, 0.2008, 0.9851], ["Hf", 0.5588, 0.7424, 0.3435], ["N", 0.5414, 0.4479, 0.2314], ["Ga", 0.4286, 0.5418, 0.7904], ["O", 0.7315, 0.959, 0.2012], ["O", 0.1531, 0.1881, 0.5549], ["O", 0.8418, 0.2921, 0.4546], ["N", 0.7294, 0.6244, 0.3418], ["O", 0.4514, 0.8339, 0.4881], ["O", 0.2288, 0.8316, 0.6046], ["O", 0.4667, 0.6034, 0.4086], ["Hf", 0.1607, 0.7669, 0.7786], ["O", 0.4872, 0.4874, 0.943], ["Hf", 0.0301, 0.8539, 0.1428], ["Ga", 0.5654, 0.2859, 0.2057], ["N", 0.8258, 0.5174, 0.5941], ["O", 0.9316, 0.7979, 0.4557], ["O", 0.8719, 0.7791, 0.2265], ["O", 0.0022, 0.5942, 0.105], ["O", 0.2459, 0.637, 0.4778], ["Ga", 0.5709, 0.006, 0.2311], ["O", 0.1584, 0.7797, 0.0017], ["Ga", 0.3003, 0.9521, 0.2645], ["Ga", 0.7865, 0.2149, 0.9899], ["O", 0.3924, 0.0459, 0.6002], ["Ga", 0.6936, 0.5218, 0.2109], ["N", 0.4568, 0.8821, 0.2343], ["Ga", 0.4864, 0.791, 0.0873], ["O", 0.6655, 0.1101, 0.9303], ["O", 0.8588, 0.4482, 0.2441], ["O", 0.6003, 0.6069, 0.8076], ["O", 0.8901, 0.7888, 0.0037], ["Hf", 0.5823, 0.9442, 0.5531], ["O", 0.6123, 0.1301, 0.61], ["O", 0.6632, 0.361, 0.7709], ["Hf", 0.2169, 0.9987, 0.5378], ["O", 0.4133, 0.8768, 0.9742], ["O", 0.3981, 0.2686, 0.5892], ["O", 0.375, 0.6613, 0.0953], ["O", 0.0404, 0.5704, 0.4031], ["Hf", 0.112, 0.7517, 0.4517], ["O", 0.2385, 0.4778, 0.0047], ["O", 0.2749, 0.4048, 0.4697], ["Ga", 0.4135, 0.8389, 0.8117], ["O", 0.0469, 0.7162, 0.6306], ["O", 0.3126, 0.4129, 0.7793], ["Ga", 0.6562, 0.7323, 0.7265], ["O", 0.6639, 0.8624, 0.3987], ["O", 0.8155, 0.9611, 0.8015], ["O", 0.8902, 0.1995, 0.1136], ["Hf", 0.772, 0.3584, 0.6256], ["O", 0.2593, 0.9195, 0.826], ["O", 0.754, 0.5548, 0.0547], ["Hf", 0.9082, 0.8728, 0.6439], ["O", 0.6429, 0.8532, 0.9901]]}, "run_times": ["r²SCAN and HSE06 on the channel's crystal in our DFT code (4 atoms): 11 s on 16 vCPUs (Intel Xeon).", "melt, quench and vibrations of the glass with PET-MAD, 6 runs (112 atoms): 1,540 to 2,683 s each on 4 vCPUs (AMD EPYC, Intel Xeon).", "r²SCAN relaxation of the glass in our DFT code, 6 runs (112 atoms): 340 to 745 s each on 16 vCPUs (AMD EPYC, Intel Xeon).", "levels of the glass in our DFT code, once with HSE06 and twice with dielectric-dependent PBE0, 6 runs (112 atoms): 468 to 1,020 s each on 16 vCPUs (AMD EPYC).", "melt and quench of the insulator on the channel with PET-MAD, 10 runs (294 atoms): 734 to 3,215 s each on 16 vCPUs (AMD EPYC, Intel Xeon).", "r²SCAN relaxation of the stack in our DFT code, 10 runs (384 atoms): 381 to 881 s each on 16 vCPUs (AMD EPYC, Intel Xeon)."]}